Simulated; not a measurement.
{"formula": "Zr2As2TeS", "space_group": "Imm2", "property": "band gap", "method": {"name": "HSE06, without phonons or spin–orbit coupling, but for the values that name the coupling", "program": "dft", "known_error": "In our tests HSE06 closed several narrow gaps, of up to 0.3 eV, and an optical one of 0.75 eV. A zero can also be false where the real crystal has a lower symmetry."}, "notes": ["The calculation keeps the crystal's symmetry, so it could miss a gap that needs orbitals or charges to order, or atoms to pair."], "caution": "The crystal's structure or ground state is in some doubt; see the notes after the results.", "structure": {"cell": {"a": 3.683, "b": 5.32, "c": 13.068}, "sites": [["Zr", "2a", 0, 0, 0], ["Zr", "2a", 0, 0, 0.2559], ["As", "4d", 0, 0.2387, 0.625], ["Te", "2b", 0, 0.5, 0.3323], ["S", "2b", 0, 0.5, 0.9081]], "relaxed_in": "r²SCAN", "starting_structure": "a calculated one from the Open Quantum Materials Database"}, "values": {"band_gap_eV": 0.0, "band_gap_with_spin_orbit_eV": 0.0}, "ground_state": {"method": "r²SCAN", "program": "dft", "energy_above_hull_meV_per_atom": 90, "band_gap_eV": 0.0, "band_gap_with_spin_orbit_eV": 0.0, "magnetic_order": "none"}, "notes_on_the_results": {"notes": ["The bands touch, cross or nearly do, so any gap is under 0.05 eV.", "The band edges aren't followed once the gap has closed, so how far the bands overlap or have crossed is unknown.", "When HSE06 is made self-consistent with spin–orbit coupling, any gap is still under 0.05 eV.", "The remaining notes are on the crystal's structure and ground state.", "The ground state's bands, in r²SCAN, touch or overlap only slightly, and that functional can close a real gap."]}, "run_times": {"this_property": ["HSE06 single point with band energies (6 atoms, 135 k-points, bands at 7 k-points): 21 s on 16 vCPUs (AMD EPYC).", "HSE06+SOC single point with band energies (6 atoms, 135 k-points, bands at 2 k-points): 3.3 min on 16 vCPUs (AMD EPYC).", "Together these used 58 vCPU-minutes."]}}